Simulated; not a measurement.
{"formula": "Zn2GeSiN4", "space_group": "I-4", "property": "point defect", "of": {"defect": "Ge on Zn's site", "site": ["Zn", "2a", 0, 0, 0]}, "method": {"name": "r²SCAN supercell at one k-point, searched from several starting structures in PBEsol, relaxed in VASP, given its energies by single points in our DFT code, corrected for its size, and set against HSE06's band edges", "program": "VASP 6.6.1 for the supercells' structures, with our DFT code for their energies, our DFT code for the band edges and the permittivity, and pydefect 0.10.1 for the correction", "known_error": "This sort of defect wasn't checked systematically, but donors' levels deeper than 0.1 eV were 0.4 eV from measured ones on average, and anion vacancies' 0.6 eV; formation energies were 0.5 eV off for Schottky and Frenkel pairs, nearly all in halides, and a like calculation of neutral oxygen vacancies was 0.8 eV off. All those tests but the oxygen vacancies' had VASP's energies for the supercells, and not our DFT code's. The cells weren't relaxed again in our DFT code, which would usually change the energies only slightly."}, "notes": ["Charges from +2 to 0 were calculated, in a supercell of 80 atoms whose images lie 9.6 Å apart. There, at one mean-value k-point, away from Γ, VASP relaxed eleven defect structures with PBEsol, and then, with r²SCAN, the best at each charge that the defect held. A relaxation stops, often at its first step in the second functional, once it is predicted to gain under 4 meV more in the first or 8 meV in the second, and that gain is counted. One that runs out of steps may have up to 50 meV left. The size correction (after Kumagai and Oba) uses a static permittivity of 9.5 to 9.8 by axis. Of two sites it is on the one that is lowest at a charge of +2, by 0.17 eV in PBEsol. Its other charges were started only there, and on another site its levels may differ.", "The remaining notes are on the crystal's structure and ground state.", "The gap in r²SCAN is typically 20 to 30% too narrow, by our tests."], "caution": "Some of these results are doubtful; see the notes after them.", "structure": {"cell": {"a": 4.496, "c": 8.515}, "sites": [["Zn", "2a", 0, 0, 0], ["Zn", "2c", 0, 0.5, 0.25], ["Ge", "2b", 0, 0, 0.5], ["Si", "2d", 0, 0.5, 0.75], ["N", "8g", 0.2059, 0.2607, 0.6299]], "relaxed_in": "r²SCAN", "starting_structure": "a calculated one from the Open Quantum Materials Database"}, "values": {"host_band_gap_eV": 4.0, "stable_charges": null, "transition_levels": [{"charges": "+2/+1", "above_valence_band_eV": null, "below_conduction_band_eV": null}, {"charges": "+1/0", "above_valence_band_eV": null, "below_conduction_band_eV": null}], "formation_energy_with_fermi_level_at_valence_band_top_eV": {"+2": -2.92, "+1": null, "0": 4.02}, "formation_energy_with_fermi_level_in_mid_gap_eV": 1.08, "growth_for_these_energies": {"chemical_potentials_from_elements_at_0_K_eV": {"Ge": 0.0, "Zn": 0.0}, "in_equilibrium_with": ["the phases into which the crystal would decompose, in its place", "elemental Ge", "elemental Zn", "solid ZnGeN₂ from the Materials Project"]}, "unpaired_electrons": {"+2": 0, "+1": 1, "0": 0}}, "ground_state": {"method": "r²SCAN", "program": "our DFT code", "energy_above_hull_meV_per_atom": 9, "magnetic_order": "none"}, "notes_on_the_results": {"notes": ["Aligned by the mean electrostatic potential, HSE06's valence-band top lies 0.70 eV below r²SCAN's, and its conduction-band bottom 0.25 eV above r²SCAN's, whose gap is 3.05 eV with the supercell's settings. Unless it is said below, a deep level stays put while those edges move, so its depth changes by that edge's shift.", "The formation energies and levels are from single points in our DFT code with r²SCAN, at the same k-point, on the structures that VASP relaxed: the perfect cell's and the defect's at charges of +2, +1 and 0, and also as the trapped electron distorts it. The elements' energies are our DFT code's too, as the chemical potentials are. The structures, the spins, the orbitals that decide which states count and the relaxation that follows a capture are VASP's. So are r²SCAN's own gap and band edges above.", "The charges' crossing (+2/0) lies 3.47 eV above the valence-band top.", "At a charge of +2, it has 4 N at 1.90 Å, where Zn had 4 N at 2.03 Å. At a charge of 0, it has 4 N at 2.18 Å, where Zn had 4 N at 2.03 Å. At a charge of +1 the defect has the localised electron. 29% of its orbital is on one Ge, with 50% in all on four N nearby. The Ge's 4 bonds to N, of 1.90 Å, lengthen by 0.14 Å.", "By these energies the crystal can't form from N₂ at 1000 K and 1 bar (−1.03 eV for N), so, of the growths that its competing phases allow, the one that needs the least of that gas is taken, whether or not it is the best. These energies put the crystal 9 meV per atom above its competing phases of other formulas, which is within the functional's error, so it is taken as level with them, which narrows the chemical potentials' range or fixes them.", "The following capture's numbers are only for information, and aren't settled, since the energy of one of its two charges isn't. At a charge of +1 the defect can capture a hole from the valence-band top, which frees 3.31 eV. The atoms then move, by 1.4 amu^½ Å in mass-weighted distance, and give 0.97 eV to phonons, so the emission peaks at 2.34 eV. Of that relaxation, 0.19 eV is the correction for the cell's size, mostly for the ions' polarisation beyond it. The motion and its forces are only those within the cell. By the forces that set off that motion, the phonons' mean energy is 72 meV, and so the Huang–Rhys factor is 14. That makes the band 0.62 eV wide at half its height in the cold, and 0.66 eV at 300 K. The two states' parabolas cross 1.4 eV up, which is the classical barrier to capture without light. Any error in HSE06's gap passes into these energies.", "No run was made at a negative charge, since the search stops where PBEsol shows no level of the defect's own for more electrons, so such a state isn't ruled out.", "At a charge of +1 the electron is loosely trapped. In our tests such ones came out up to 1.1 eV deeper than in HSE06, so that charge's energy and levels aren't settled.", "These numbers aren't settled, and are only for information. The charges that came out stable are +2, +1 and 0. With the Fermi level at the valence-band top, the formation energy came out at 0.39 eV at a charge of +1. A localised carrier's energy is from an orbital of the distorted cell without it, and moves with its band edge from r²SCAN to HSE06. Counted from the valence-band top, the runs put the level (+2/+1) at 3.31 eV and the level (+1/0) at 3.64 eV.", "With the Fermi level less than 1.46 eV above the valence-band top its energy is below zero, so it would form until it had pushed the Fermi level back.", "Only the nearest neighbours are listed, so longer bonds may be left out. HSE06 often makes so wide a gap too narrow, by a few tenths of an eV or, in the widest, by over 2 eV, so levels may lie further from one edge or both than is given, and one just inside the true gap may be missed. The edges' error also passes into the formation energies of charged states, and of those with a shallow or localised carrier.", "Another form of this crystal is 4 meV per atom lower, so this one may be unstable to a distortion that this supercell can't hold."]}, "run_times": {"this_property": ["Our DFT code, r²SCAN single point, 6 runs: from 5 s (8 atoms, 5×5×5 k-mesh) to 43 s (80 atoms, 1 k-point, spin-polarised, charged cell) on 4 vCPUs, summing to 2.5 min.", "Our DFT code, HSE06 single point with band energies (8 atoms, 75 k-points, bands at 3 k-points): 25 s on 16 vCPUs (AMD EPYC).", "Our DFT code, r²SCAN single point with band energies, 2 runs (8 atoms, 245 k-points): 7 s (bands at 4 k-points) and 11 s (bands at 20 k-points) on 4 vCPUs.", "Our DFT code, r²SCAN DFPT Γ-point phonons, permittivity and Born charges with their ground state (8 atoms, 5×5×5 k-mesh, further k-points of its own for the field's response): 21 s on 16 vCPUs (Intel Xeon).", "pydefect, finite-size charge corrections, 15 runs: 2 to 6 s each on 4 vCPUs (AMD EPYC), summing to 50 s.", "Its runs, timed or not, include those on the perfect crystal, and any on an element, but not those behind its hull of competing phases."]}}